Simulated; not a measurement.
{"formula": "Sc3RhO", "space_group": "I4/mcm", "property": "magnetic moments under pressure", "method": {"name": "r²SCAN, from cells of slightly less and more volume with the shape and atoms relaxed, at 0 K", "program": "dft", "known_error": "In our tests of r²SCAN on three strongly magnetic metals, the net moment's fall with pressure was within 12% of the measured one in two of them, but three times too small in YFe₂, and in 29 crystals whose d ln m/d ln V was 1 or more, another meta-GGA found no magnetic order in half, and typically differed by a factor of two in the rest."}, "caution": "Some of these results are doubtful; see the notes after them.", "values": {"log_moment_slope_with_log_volume": 0.3, "hydrostatic_bulk_modulus_GPa": 127}, "structure": {"cell": {"a": 6.074, "c": 8.723}, "sites": [["Sc", "4a", 0, 0, 0.25], ["Sc", "8h", 0.1887, 0.6887, 0], ["Rh", "4b", 0, 0.5, 0.25], ["O", "4c", 0, 0, 0]], "relaxed_in": "r²SCAN", "starting_structure": "a guess, made by putting other elements into another crystal's structure, and relaxing or resizing it with learned potentials"}, "ground_state": {"method": "r²SCAN", "program": "dft", "energy_above_hull_meV_per_atom": 26, "magnetic_order": "ferromagnetic"}, "notes_on_the_results": {"notes": ["With 2% less and more volume (steps of 0.02 in ln V), and the shape and atoms relaxed, in the same magnetic order, the pressure changes by +2.64 and −2.42 GPa, which is a bulk modulus of 127 GPa. Each 1% of volume changes a by 0.37% and c by 0.25%.", "The integral of the spin density's size, which is 0.21 μB per atom, changes by −0.58% when squeezed and by +0.62% when stretched, so d ln m/d ln V is 0.30. The net moment changes by −0.002 and +0.002 μB per formula unit.", "Its elastic constants didn't settle whether the structure is mechanically stable, and these results are for it with its symmetry kept.", "The remaining notes are on the crystal's structure and ground state.", "DFT often gives a metal weak moments that the real one lacks, so this one's may not be real."]}, "run_times": {"this_property": ["r²SCAN relaxation in a fixed cell, 5 runs (10 atoms, 8×8×8 k-mesh, spin-polarised): from 13 s (3 steps) to 22 s (1 step) on 16 vCPUs, summing to 89 s."]}}